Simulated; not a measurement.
{"formula": "La9In3N2", "space_group": "P-3m1", "property": "orbital make-up of the electronic states", "method": {"name": "r²SCAN, with Löwdin's projections of the states", "program": "our DFT code", "known_error": "In our tests on 61 crystals, our DFT code and VASP agreed within 0.05 eV on a centre and 1 point on a share nine times in ten, but another choice of orbitals often changes a share by 10 to 60% of itself, and typically moves a centre by 0.1 eV, or by 0.3 for an early metal's d and 0.7 for a metal's p."}, "notes": ["Our DFT code projects the states on free atoms' orbitals, made orthogonal by Löwdin's method, and our own script averages over energy, so counts and shares are approximate."], "caution": "The crystal's structure or ground state is in some doubt; see the notes after the results.", "structure": {"cell": {"a": 7.26, "c": 8.89}, "sites": [["La", "3e", 0.5, 0, 0], ["La", "6i", 0.1718, 0.8282, 0.3278], ["In", "1a", 0, 0, 0], ["In", "2d", "1/3", "2/3", 0.6662], ["N", "2d", "1/3", "2/3", 0.1715]], "relaxed_in": "r²SCAN", "starting_structure": "a calculated one from the Alexandria database"}, "values": {"filled_shells": null, "shares_at_the_fermi_level_percent": null}, "ground_state": {"method": "r²SCAN", "program": "our DFT code", "energy_above_hull_meV_per_atom": 34, "magnetic_order": "ferromagnetic", "kind_of_order_is_decided_in_this_method": false}, "notes_on_the_results": {"notes": ["A run for this analysis departs from the ground state's: a moment differs by 1.62 μB. So one of the two isn't converged, or they are in different states. For that reason its figures, which follow, don't count as the crystal's values. Filled states per atom, of the shells that this analysis covers, with their centre, and in brackets their mean energies around the 10% and the 90% mark: La 5d, 2.0 electrons at −1.52 eV (−4.45 to −0.20); La 4f, 0.1 electrons at −1.55 eV (−3.91 to −0.10); In 5s, 1.2 electrons at −5.21 eV (−5.57 to −4.59); In 5p, 2.3 electrons at −1.23 eV (−2.01 to −0.56); N 2p, 3.8 electrons at −3.50 eV (−4.15 to −2.87). Energies are from the Fermi level, and states are counted down to −12 eV, or −17 for In 5s. A shell may have gaps between its marks, and a little weight in a distant band can pull either one far out. The d shell of La is wide enough to take in part of its neighbours' states, so its count can be too high. The f shell of La is empty in the free atom, so what is counted in it is mixed in from other states, and depends much on the projection.", "A run for this analysis departs from the ground state's: a moment differs by 1.62 μB. So one of the two isn't converged, or they are in different states. For that reason its figures, which follow, don't count as the crystal's values. States at the Fermi level, per eV and per atom of each element: La 5d 0.714, La 4f 0.095, In 5s 0.004, In 5p 0.114 and N 2p 0.161. So the states there are 71% La 5d, 9% La 4f, 4% In 5p, 4% N 2p and 12% in other orbitals. The d shell of La is wide enough to take in part of its neighbours' states, so its share can be too high. The f shell of La is empty in the free atom, so its share depends much on the projection. All the states, of both spins, per eV and atom: 0.643 at the Fermi level. Below it they average 0.932 over 0.3 eV and 0.887 over 1.5 eV, and above it 0.634 and 1.191. Within 1.5 eV of the Fermi level, and averaged over about 0.1 eV, that density is highest (1.83) at +1.15 eV. It is lowest (0.61) at +0.15 eV.", "The remaining notes are on the crystal's structure and ground state.", "The magnetic order is undecided, since a rougher run with opposed spins, which are slight within the atomic spheres, ended near or below parallel spins and wasn't followed up. DFT often gives a metal weak moments that the real one lacks, so this one's may not be real."]}, "run_times": {"this_property": ["Our DFT code, r²SCAN single point with density of states, 4 runs (14 atoms, 968-point k-mesh for the density of states, spin-polarised): from 1.7 min (144 k-points) to 3.5 min (486 k-points) on 16 vCPUs (AMD EPYC), summing to 9.9 min."]}}